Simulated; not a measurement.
{"formula": "CuMn2O4", "space_group": "I4_1/amd", "property": "a calculation that gave no result", "of": {"calculation": "magnetocrystalline anisotropy", "settings": {"functional": "r2SCAN", "self-consistent": false}}, "method": {"name": "magnetocrystalline anisotropy, for the crystal as relaxed in r²SCAN+U (U = 1.7 eV on Mn)", "program": "dft"}, "notes": ["The remaining notes are on the crystal's structure and ground state.", "r²SCAN binds monovalent Cu in oxides too weakly against divalent Cu and the metal, by about 0.1 eV for each Cu atom in our test against measurement. So it makes Cu₂O unstable against CuO and Cu, though the real one is stable.", "r²SCAN+U can choose the wrong magnetic order, or give one to a crystal that really has none.", "With a U, an order of the d orbitals can distort a crystal far more than it really does."], "caution": "The crystal's structure or ground state is in some doubt; see the notes after the results.", "structure": {"origin_choice": 2, "cell": {"a": 5.797, "c": 8.796}, "sites": [["Cu", "4a", 0, 0.75, 0.125], ["Mn", "8d", 0, 0, 0.5], ["O", "16h", 0, 0.0261, 0.2574]], "relaxed_in": "r²SCAN+U (U = 1.7 eV on Mn)", "starting_structure": "a calculated one from the Materials Project"}, "ground_state": {"method": "r²SCAN+U", "program": "dft", "energy_above_hull_meV_per_atom": 33, "magnetic_order": "ferrimagnetic", "kind_of_order_is_decided_in_this_method": false}, "notes_on_the_results": {"notes": ["The anisotropy is not settled, since the spins' response to spin–orbit coupling comes out unstable. An unstable response may be the method's fault, or the calculated collinear order may be no minimum.", "The remaining notes are on the crystal's structure and ground state.", "The crystal's relaxation began in space group Fd-3m with 14 atoms in the primitive cell, and didn't keep that symmetry.", "The crystal comes out as a metal with its U, which suits insulators: a U favours moments, and an order of charges or orbitals that would open a gap can be missed."]}, "run_times": {"this_calculation": ["r²SCAN single point with force-theorem magnetic anisotropy, stopped by an error, 3 runs (14 atoms, 245 k-points, spin-polarised): 22 to 60 s each on 16 vCPUs, summing to 1.8 min."]}}